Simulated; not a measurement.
{"formula": "ZrTiNi2Sn2", "space_group": "Pm", "property": "refractive index and optical absorption", "method": {"name": "r²SCAN by independent particles, moved to HSE06's gap, without excitons, local fields, phonons or spin–orbit coupling", "program": "dft", "known_error": "In our tests on 54 crystals with direct gaps over 1.2 eV, it missed the refractive index measured below the gap by 3% on average, while Abbe numbers were about a quarter too high, and absorption near the edge was often only half the measured."}, "notes": ["The onsets share the error of HSE06's gap. In our tests on eight compounds of Cr, Fe, Co or Ni without moments, HSE06's gap was always wider than the measured one, by 0.5 to 2.3 eV, about as much as it lay above plain r²SCAN's.", "The remaining notes are on the crystal's structure and ground state.", "In an intermetallic compound, boride, carbide or silicide of a transition metal, the gap in r²SCAN can be too wide as well as too narrow."], "values": {"refractive_index_at_long_wavelengths": 4.6, "electronic_permittivity": 21.2, "refractive_index_at_589_nm": 4.63, "refractive_index_at_589_nm_by_polarisation": {"at 38° from c": 4.51, "at 18° from a": 4.67, "along b": 4.71}, "birefringence_at_long_wavelengths": 0.011, "birefringence_at_589_nm": 0.201, "abbe_number": null, "onset_of_direct_absorption_at_1_per_μm_eV": 1.18, "onset_above_band_gap_eV": 0.62, "onset_of_direct_absorption_at_10_per_μm_eV": 1.41, "direct_absorption_at_589_nm_per_μm": 55, "efficiency_of_an_ideal_solar_cell_0.5_μm_thick_by_direct_absorption_percent": 11.3}, "structure": {"cell": {"a": 8.508, "b": 4.253, "c": 12.756, "beta": 109.45}, "sites": [["Zr", "1a", 0, 0, 0], ["Zr", "1a", 0.25, 0, 0.5004], ["Zr", "1a", 0.5008, 0, 0.0019], ["Zr", "1b", 0.1253, 0.5, 0.7502], ["Ti", "1a", 0.7484, 0, 0.4987], ["Ti", "1b", 0.3758, 0.5, 0.2516], ["Ti", "1b", 0.6238, 0.5, 0.7486], ["Ti", "1b", 0.8745, 0.5, 0.2502], ["Ni", "1a", 0.1868, 0, 0.8753], ["Ni", "1a", 0.4401, 0, 0.3734], ["Ni", "1a", 0.6869, 0, 0.8717], ["Ni", "1a", 0.9326, 0, 0.3735], ["Ni", "1b", 0.0639, 0.5, 0.1308], ["Ni", "1b", 0.3183, 0.5, 0.626], ["Ni", "1b", 0.5668, 0.5, 0.1313], ["Ni", "1b", 0.8066, 0.5, 0.6217], ["Sn", "1a", 0.1254, 0, 0.2518], ["Sn", "1a", 0.3811, 0, 0.7505], ["Sn", "1a", 0.6267, 0, 0.2537], ["Sn", "1a", 0.8661, 0, 0.7447], ["Sn", "1b", 0.2527, 0.5, 0.0057], ["Sn", "1b", 0.5043, 0.5, 0.4978], ["Sn", "1b", 0.7501, 0.5, 0.0002], ["Sn", "1b", 0.9915, 0.5, 0.4966]], "relaxed_in": "r²SCAN", "starting_structure": "a calculated one from the Open Quantum Materials Database"}, "ground_state": {"method": "r²SCAN", "program": "dft", "energy_above_hull_meV_per_atom": 14, "magnetic_order": "none"}, "notes_on_the_results": {"notes": ["Every transition is moved up by 0.01 eV, which makes the least direct gap 0.57 eV, as in HSE06. That is also its band gap.", "The transition across r²SCAN's least direct gap, at Γ, is forbidden or nearly so: its Kane energy 2|p|²/m is under 0.01 eV. The first transition at that point whose mean Kane energy is 1 eV or more lies 0.83 eV higher.", "Direct absorption that is under 1 per μm, but can still matter in a thick piece, begins at the least direct gap of 0.57 eV.", "Some polarisation reaches 1 per μm at 1.15 eV, and at 1.25 eV all of them do, a spread of 0.10 eV. The first polarisation lies along b and the last at 31° from c, 90° apart.", "Up to 8 eV, the mean ε₂, smoothed by 0.1 eV, has a peak of 28 at 1.6 eV.", "Light of 589 nm lies above the direct gap, so the index there is the real part of a complex one, which we haven't tested and which can change fast with the wavelength. The mean index doesn't rise from 656 nm to 486, where it is 4.85 and 3.76, so it has no Abbe number.", "Sunlight (AM1.5G) offers 63.8 mA/cm² above the band gap of 0.57 eV, of which a film 500 nm thick on a mirror, with no reflection at its front, absorbs 42.1. With only the radiative loss of a perfect absorber with that gap, a film's efficiency would be 11.3%."]}, "run_times": {"this_property": ["HSE06 single point with band energies (24 atoms, 50 k-points, bands at 6 k-points): 92 s on 32 vCPUs (AMD EPYC).", "r²SCAN single point with independent-particle optics (24 atoms, 80 k-points, 342 bands, k·p interpolation between the k-points): 2.4 min on 16 vCPUs (AMD EPYC).", "r²SCAN single point with independent-particle optics (24 atoms, 80 k-points, 1 k-point for the optics, 113 empty bands): 2.0 min on 16 vCPUs (Intel Xeon).", "Together these used 2.0 vCPU-hours."]}}